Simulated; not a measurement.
{"formula": "ScSiTe3", "space_group": "P-31m", "property": "point defect", "of": {"defect": "Sb on Te's site"}, "method": {"name": "r²SCAN+rVV10 supercell at one k-point, searched from several starting structures in PBEsol, corrected for its size, and set against HSE06's band edges", "program": "VASP 6.6.1, with our DFT code for the band edges and the permittivity, and pydefect 0.10.1 for the correction", "known_error": "Twenty-four acceptors' levels were 0.26 eV from measured ones on average, and mostly too deep; formation energies were 0.5 eV off for Schottky and Frenkel pairs, nearly all in halides, and a like calculation of neutral oxygen vacancies was 0.8 eV off."}, "notes": ["Charges from +1 to −1 were calculated, in a supercell of 50 atoms whose images lie 10.0 Å apart. There, at one mean-value k-point, away from Γ, VASP relaxed ten defect structures with PBEsol, and then, with r²SCAN+rVV10, the best at each charge that the defect held. A relaxation stops, often at its first step in the second functional, once it is predicted to gain under 4 meV more in the first or 8 meV in the second, and that gain is counted. One that runs out of steps may have up to 50 meV left. The size correction (after Kumagai and Oba) uses a static permittivity of 7.0 to 15.7 by axis.", "Only the nearest neighbours are listed, so longer bonds may be left out.", "The remaining notes are on the crystal's structure and ground state.", "Without spin–orbit coupling, a narrow gap in r²SCAN+rVV10 of a compound of Sb, Te, Hg or Tl can be too wide as well as too narrow.", "With spin–orbit coupling a gap in r²SCAN+rVV10 is usually too narrow, so it needn't be nearer the real one than the gap without."], "caution": "Some of these results are doubtful; see the notes after them.", "structure": {"cell": {"a": 7.023, "c": 7.161}, "sites": [["Sc", "2c", "1/3", "2/3", 0], ["Si", "2e", 0, 0, 0.1596], ["Te", "6k", 0.3433, 0, 0.2591]], "relaxed_in": "r²SCAN+rVV10", "starting_structure": "a guess, made by putting other elements into another crystal's structure, and relaxing or resizing it with learned potentials"}, "values": {"host_band_gap_eV": 1.24, "stable_charges": [0, -1], "transition_levels": [{"charges": "0/-1", "above_valence_band_eV": 0.65, "below_conduction_band_eV": 0.59}], "formation_energy_with_fermi_level_at_valence_band_top_eV": {"0": 1.51, "-1": 2.16}, "formation_energy_with_fermi_level_in_mid_gap_eV": 1.51, "growth_for_these_energies": {"favours_the_defect": "most", "chemical_potentials_from_elements_at_0_K_eV": {"Sb": 0.0, "Te": -0.28}, "in_equilibrium_with": ["elemental Sb", "elemental Si", "solid Sc₂Te₃ from the Materials Project"]}, "unpaired_electrons": {"0": 1, "-1": 0}, "capture_of_a_carrier": {"charge_before": -1, "captures": "hole", "zero_phonon_line_eV": 0.65, "relaxation_energy_eV": 0.15, "mean_phonon_energy_meV": 25, "huang_rhys_factor": 5.9, "classical_barrier_to_nonradiative_capture_eV": 0.43, "emission_peak_if_radiative_eV": 0.5, "emission_width_at_300_K_eV": 0.21}}, "ground_state": {"method": "r²SCAN+rVV10", "program": "our DFT code", "energy_above_hull_meV_per_atom": 0, "magnetic_order": "none"}, "notes_on_the_results": {"notes": ["Aligned by the mean electrostatic potential, HSE06's valence-band top lies 0.22 eV below r²SCAN+rVV10's, and its conduction-band bottom 0.20 eV above r²SCAN+rVV10's, whose gap is 0.82 eV with the supercell's settings. These values leave out spin–orbit coupling, which narrows the ground state's gap by 0.24 eV. Unless it is said below, a deep level stays put while those edges move, so its depth changes by that edge's shift.", "At a charge of −1, it has 1 Si at 2.51 Å and 2 Sc at 2.93 Å, where Te had 1 Si at 2.51 Å and 2 Sc at 2.96 Å. At a charge of 0, with one unpaired electron and 41% of the atoms' spin on one Sb, it has 1 Si at 2.55 Å and 2 Sc at 3.06 to 3.09 Å, where Te had 1 Si at 2.51 Å and 2 Sc at 2.96 Å.", "At a charge of −1 the defect can capture a hole from the valence-band top, which frees 0.65 eV. The atoms then move, by 2.3 amu^½ Å in mass-weighted distance, and give 0.15 eV to phonons, so the emission peaks at 0.50 eV. Of that relaxation, 0.04 eV is the correction for the cell's size, mostly for the ions' polarisation beyond it. The motion and its forces are only those within the cell. By the forces that set off that motion, the phonons' mean energy is 25 meV, and so the Huang–Rhys factor is 5.9. That makes the band 0.14 eV wide at half its height in the cold, and 0.21 eV at 300 K. The two states' parabolas cross 0.43 eV up, which is the classical barrier to capture without light. Any error in HSE06's gap passes into these energies. Stiff modes rule the phonons' mean energy, so the Huang–Rhys factor is a lower bound. In our tests in GaN, this method's emission peaks were 0.15 to 0.9 eV too low.", "These further numbers aren't settled. A state at a charge of +1 isn't counted, since a carrier is too loosely held for this method to be trusted on its energy. If it is counted, then by r²SCAN+rVV10's own states, at +1, 0 and −1, (+1/0) lies 0.02 eV above the valence-band top. A carrier in a wide orbital is counted from its band edge there, and moves with it from r²SCAN to HSE06. The energy of so spread a hole depends on the cell. At its one k-point, the perfect crystal's highest filled level lies 0.13 eV below the valence-band top."]}, "run_times": {"this_property": ["Our DFT code, r²SCAN single point, 2 runs (10 atoms): 10 s (150 k-points) and 14 s (4×4×4 k-mesh) on 4 vCPUs.", "Our DFT code, r²SCAN single point with band energies (10 atoms, 81 k-points, bands at 66 k-points): 8 s on 16 vCPUs (AMD EPYC).", "Our DFT code, r²SCAN single point with band energies, 4 runs (10 atoms): from 11 s (4×4×4 k-mesh, bands at 4 k-points) to 22 s (81 k-points, bands at 35 k-points) on 4 vCPUs, summing to 62 s.", "Our DFT code, HSE06 single point with band energies (10 atoms, 4×4×4 k-mesh, bands at 4 k-points): 1.7 min on 16 vCPUs (AMD EPYC).", "Our DFT code, r²SCAN DFPT Γ-point phonons, permittivity and Born charges with their ground state (10 atoms, 81 k-points, further k-points of its own for the field's response): 59 s on 16 vCPUs (AMD EPYC).", "pydefect, finite-size charge corrections, 10 runs: 2 to 3 s each on 4 vCPUs (AMD EPYC), summing to 21 s.", "Its runs, timed or not, include those on the perfect crystal, and any on an element, but not those behind its hull of competing phases."]}}